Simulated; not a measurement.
{"formula": "Tl2PrPmS4", "space_group": "P2/m", "property": "relaxed structure and formation energy", "method": {"name": "r²SCAN+rVV10", "program": "our DFT code"}, "notes": ["A learned potential took the relaxation's first steps, and DFT finished it. No distortion of lower symmetry was looked for, except any that an order of spins or orbitals brings, so the crystal may be unstable against one.", "The values with spin–orbit coupling rest on a further run, with no atom moved. All the others leave it out. In our tests on six compounds, our DFT code and VASP differed by 0.01 eV per atom on average in the coupling's effect on the formation energy.", "The hull is built from a list of measured and predicted phases of these elements, in the same method. Most of those were relaxed by a learned potential and then loosely by DFT, which in a few left the potential's cell as it was.", "The density takes Pm's mass number as 145.", "A label such as Tl1 counts that element's sites, in the structure's order.", "Our list of phases has no other structure of this formula, so none was compared.", "Pr and Pm are calculated as trivalent, with their 4f electrons held in the core, so those moments and levels are left out. Their PAW files are pslibrary's, regenerated with an added f projector that was set by agreement with VASP.", "Holding 4f in the core leaves false steps in formation energy from one lanthanide to the next. The energy above the hull mostly cancels these steps. A frozen 4f shell overstates the lanthanides' contraction. In our r²SCAN tests against measured cells, insulators' volumes were typically 2% too large with Pr or Nd and 1 to 2% too small with Dy to Tm, against 0.5% too large with Y, La or Lu.", "Promethium has no stable isotope, so this crystal is radioactive.", "The gap in r²SCAN+rVV10 is typically 20 to 30% too narrow, by our tests.", "Its values with spin–orbit coupling are our DFT code's without it, plus the changes that VASP finds in r²SCAN, since our DFT code can't add it with our PAW files that hold 4f electrons in the core."], "structure": {"cell": {"a": 7.184, "b": 4.147, "c": 7.805, "beta": 107.86}, "sites": [["Tl", "1a", 0, 0, 0], ["Tl", "1e", 0.5, 0.5, 0], ["Pr", "1f", 0, 0.5, 0.5], ["Pm", "1g", 0.5, 0, 0.5], ["S", "2m", 0.2398, 0, 0.7084], ["S", "2n", 0.268, 0.5, 0.2932]], "relaxed_in": "r²SCAN+rVV10", "before_relaxation": {"source": "a calculated one from the Alexandria database", "space_group": "P2/m", "cell": {"a": 7.247, "b": 4.183, "c": 7.875, "beta": 107.85}, "sites": [["Tl", "1a", 0, 0, 0], ["Tl", "1e", 0.5, 0.5, 0], ["Pr", "1f", 0, 0.5, 0.5], ["Pm", "1g", 0.5, 0, 0.5], ["S", "2m", 0.2384, 0, 0.7051], ["S", "2n", 0.2688, 0.5, 0.2964]]}}, "values": {"formation_energy_eV_per_atom": -1.679, "energy_above_hull_meV_per_atom": 1, "band_gap_eV": 1.7, "gap_is_direct": false, "least_direct_gap_eV": 1.81, "density_g_per_cm3": 6.17, "volume_Å3_per_atom": 27.66, "magnetic_order_without_4f_moments": "none", "formation_energy_with_spin_orbit_eV_per_atom": -1.644, "band_gap_with_spin_orbit_eV": 1.69, "least_direct_gap_with_spin_orbit_eV": 1.79, "dimensions_of_bonding": 3, "is_polar": false, "nearest_neighbours_Å": {"Pm–S": 2.83, "Pr–S": 2.86, "Tl–S": 3.22}, "neighbours": {"Tl1": "6 S at 3.25 Å [TlS₆ octahedron, angles 79 to 101°]", "Tl2": "6 S at 3.22 Å [TlS₆ octahedron, angles 79 to 101°]", "Pr": "6 S (4 at 2.86 and 2 at 2.87 Å) [PrS₆ octahedron, angles 86 to 94°]", "Pm": "6 S at 2.83 Å [PmS₆ octahedron, angles 86 to 94°]", "S1": "1 Pm at 2.83 Å, 2 Pr at 2.86 Å and 3 Tl (2 at 3.22 and 1 at 3.25 Å)", "S2": "2 Pm at 2.83 Å, 1 Pr at 2.87 Å and 3 Tl (1 at 3.22 and 2 at 3.25 Å)"}, "lowest_mixture_of_other_formulas": [{"formula": "TlPmS2", "space_group": "R-3m", "share_of_atoms": 0.5, "formation_energy_eV_per_atom": -1.695, "structure_is_by_analogy": true}, {"formula": "TlPrS2", "space_group": "R-3m", "share_of_atoms": 0.5, "formation_energy_eV_per_atom": -1.665, "structure_is_by_analogy": true}], "energy_above_that_mixture_meV_per_atom": 1}, "notes_on_the_results": {"notes": ["Through its 6 S, Tl1 shares edges with 6 Tl, 4 Pr and 2 Pm, and corners with 6 Pm. Through its 6 S, Tl2 shares edges with 6 Tl, 2 Pr and 4 Pm, and corners with 6 Pr. Through its 6 S, Pr shares edges with 6 Tl, 2 Pr and 4 Pm, and corners with 6 Tl. Through its 6 S, Pm shares edges with 6 Tl, 4 Pr and 2 Pm, and corners with 6 Tl.", "The formation energy is relative to hcp Tl, double hcp Pr, double hcp Pm and orthorhombic S₈.", "No moments survive from a start with parallel spins.", "The band gap is indirect, from the zone-boundary point k = (0, 0, 0.5) to the zone-boundary point k = (0.5, 0.5, −0.5). The least direct gap lies at the zone-boundary point k = (0, 0, 0.5). Here k is in the reciprocal axes of the conventional cell.", "In VASP's r²SCAN, the gap with spin–orbit coupling is 1.75 eV, against 1.76 eV without it."], "on_the_method": {"known_error": "On compounds with a large volume per atom in our tests, it missed measured formation enthalpies by 0.06 eV per atom and volumes by 1.7% on average. Its competing phases and elements may have used any of our builds. Put on one zero, their energies agreed within 0.13 meV per atom in nine of ten, but about one magnetic run in fifty ended in another state."}}, "run_times": {"relaxation_and_ground_state": ["The learned potential PET-OMat, first guess at the structure, which DFT may not use (8 atoms): 5 s on 4 vCPUs (AMD EPYC).", "Our DFT code, r²SCAN+rVV10 single point (8 atoms, 48 k-points, spin-polarised): 12 s on 4 vCPUs (Intel Xeon).", "Our DFT code, r²SCAN+rVV10 relaxation (8 atoms, 48 k-points, 6 steps): 16 s on 4 vCPUs (Intel Xeon).", "Our DFT code, r²SCAN+rVV10 relaxation (8 atoms, 168 k-points, 2 steps): 8 s on 16 vCPUs (Intel Xeon).", "Our DFT code, r²SCAN+rVV10 single point with band energies (8 atoms, 48 k-points, bands at 112 k-points): 6 s on 16 vCPUs (Intel Xeon).", "Our DFT code, r²SCAN+rVV10 single point with band energies (8 atoms, 48 k-points, bands at 33 k-points): 11 s on 4 vCPUs (Intel Xeon)."]}}